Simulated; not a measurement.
{"formula": "Ba3CoTa2O9", "space_group": "P-3m1", "property": "relaxed structure and formation energy", "method": {"name": "r²SCAN+U (U = 2.3 eV on Co)", "program": "dft", "known_error": "On oxides and halides with a U in our tests, it missed measured formation enthalpies by 0.03 eV per atom and volumes by 1% on average. Its competing phases and elements may have used any of our builds. Put on one zero, their energies agreed within 0.13 meV per atom in nine of ten, but about one magnetic run in fifty ended in another state."}, "notes": ["A learned potential took the relaxation's first steps, and DFT finished it. No distortion of lower symmetry was looked for, except any that an order of spins or orbitals brings, so the crystal may be unstable against one.", "The values with spin–orbit coupling rest on a further run, with no atom moved and the spins started along c. All the others leave it out.", "The hull is built from a list of measured and predicted phases of these elements, in the same method. Most of those were relaxed by a learned potential and then loosely by DFT, which in a few left the potential's cell as it was.", "The energies of the metals with a U, and of O₂, F₂ and Cl₂, each have a shift that is fitted to measured formation enthalpies.", "A label such as Ba1 counts that element's sites, in the structure's order.", "The formation energy is relative to bcc Ba, Co's fitted energy, bcc Ta and O₂'s fitted energy.", "Our list of phases has no other structure of this formula, so none was compared.", "The relaxed crystal is itself among the listed phases, one from the Materials Project.", "Its gap is called direct or indirect in the zone of the magnetic cell, which is twice as large as the crystal's primitive cell and folds its bands.", "In our tests on oxides, the gap in r²SCAN with a U missed measured ones by 0.5 eV on average, and was about as often too wide as too narrow.", "r²SCAN+U can choose the wrong magnetic order, or give one to a crystal that really has none."], "caution": "Some of these results are doubtful; see the notes after them.", "values": {"formation_energy_eV_per_atom": -3.151, "energy_above_hull_meV_per_atom": 0, "band_gap_eV": 2.91, "gap_is_direct": false, "least_direct_gap_eV": 3.04, "density_g_per_cm3": 7.87, "volume_Å3_per_atom": 13.74, "magnetic_order": "antiferromagnetic", "kind_of_order_is_decided_in_this_method": false, "net_moment_μB_per_formula_unit": 0.0, "formation_energy_with_spin_orbit_eV_per_atom": -3.149, "band_gap_with_spin_orbit_eV": 2.89, "dimensions_of_bonding": 3, "is_polar": false, "nearest_neighbours_Å": {"Ta–O": 1.93, "Co–O": 2.13, "Ba–O": 2.88}, "neighbours": {"Ba1": "12 O (6 at 2.88 and 6 at 2.89 Å) [BaO₁₂ cuboctahedron]", "Ba2": "12 O (9 at 2.89 and 3 at 2.93 Å) [BaO₁₂ cuboctahedron]", "Co": "6 O at 2.13 Å [CoO₆ octahedron]", "Ta": "6 O (3 at 1.93 and 3 at 2.08 Å) [TaO₆ octahedron]", "O1": "2 Ta at 2.08 Å (180° apart) and 4 Ba (2 at 2.89 and 2 at 2.93 Å)", "O2": "1 Ta at 1.93 Å, 1 Co at 2.13 Å (Ta–O–Co 177°) and 4 Ba (1 at 2.88 and 3 at 2.89 Å)"}, "shortest_distances_of_other_pairs_Å": {"Ba–Ta": 3.46, "Ba–Co": 3.53}, "lowest_mixture_of_other_formulas": [{"formula": "Ba5Ta4O15", "space_group": "P-3m1", "share_of_atoms": 0.533, "formation_energy_eV_per_atom": -3.408, "structure_is_from": "the Materials Project"}, {"formula": "Ba4Ta2O9", "space_group": "P6_3/m", "share_of_atoms": 0.333, "formation_energy_eV_per_atom": -3.321, "structure_is_from": "the Materials Project"}, {"formula": "CoO", "space_group": "P6_3mc", "share_of_atoms": 0.133, "formation_energy_eV_per_atom": -1.233, "structure_is_from": "the Materials Project"}], "energy_above_that_mixture_meV_per_atom": -62}, "measured": ["Measured: saturation moment per atom 0.1033 μB (hexagonal (trigonal) triple perovskite, powder, 2.1 K, magnetisation isotherm)."], "structure": {"cell": {"a": 5.781, "c": 7.12}, "sites": [["Ba", "1a", 0, 0, 0], ["Ba", "2d", "1/3", "2/3", 0.3386], ["Co", "1b", 0, 0, 0.5], ["Ta", "2d", "1/3", "2/3", 0.8245], ["O", "3e", 0.5, 0, 0], ["O", "6i", 0.1724, 0.8276, 0.6763]], "relaxed_in": "r²SCAN+U (U = 2.3 eV on Co)", "before_relaxation": {"source": "a calculated one from the Materials Project", "space_group": "P-3m1", "cell": {"a": 5.752, "c": 7.082}, "sites": [["Ba", "1a", 0, 0, 0], ["Ba", "2d", "1/3", "2/3", 0.3391], ["Co", "1b", 0, 0, 0.5], ["Ta", "2d", "1/3", "2/3", 0.8222], ["O", "3e", 0.5, 0, 0], ["O", "6i", 0.1702, 0.8298, 0.6732]]}}, "notes_on_the_results": {"notes": ["The lowest orders that were compared lie within 1 meV per magnetic atom of each other, so in this method the crystal would order only below about 10 K, if at all, unless other pairs of spins couple more strongly.", "Through its 12 O, Ba1 shares faces with 6 Ba, 2 Co and 6 Ta, and corners with 12 Ba. Through its 12 O, Ba2 shares faces with 6 Ba, 3 Co and 5 Ta, and corners with 12 Ba. Through its 6 O, Co shares faces with 8 Ba, and corners with 6 Ta. Through its 6 O, Ta shares faces with 8 Ba, and corners with 3 Co and 3 Ta (Ta–O–Ta 180°).", "The CoO in the mixture lies 4 meV per atom below its usual form, which is in space group Fm-3m (COD 1533087).", "The magnetic order is undecided, since the lowest states are too close to rank with confidence.", "The gap depends on the order: in r²SCAN+U and on the same k-points, another state, with a net moment of 3.0 μB per formula unit, has a gap that is 0.31 eV narrower.", "Occupations of the d shells' natural orbitals, out of 1 for each spin, with U = 2.3 eV on Co: Co, majority 1.00 × 3, 0.99 × 2 and minority 0.99 × 2, 0.11 × 2, 0.04.", "The electrons with a U may settle in several states, and this is the lowest that a search found in this cell."]}, "run_times": {"relaxation_and_ground_state": ["r²SCAN+U single point, 8 runs: from 7 s (15 atoms, 4×4×4 k-mesh, light settings) to 22 s (30 atoms, 32 k-points, spin-polarised, light settings) on 4 vCPUs (AMD EPYC), summing to 1.8 min.", "r²SCAN+U single point, 5 runs (spin-polarised): from 11 s (15 atoms, 243 k-points) to 35 s (30 atoms, 144 k-points) on 16 vCPUs (AMD EPYC), summing to 87 s.", "r²SCAN+U search for the lowest filling of the orbitals, 2 runs (spin-polarised, light settings): 14 s (30 atoms, 8 k-points) and 30 s (15 atoms, 18 k-points) on 4 vCPUs (AMD EPYC).", "r²SCAN+U relaxation (15 atoms, 4×4×4 k-mesh, spin-polarised, 5 steps): 11 s on 16 vCPUs (AMD EPYC).", "r²SCAN+U single point with band energies, 3 runs (30 atoms, spin-polarised): from 12 s (18 k-points, bands at 13 k-points) to 40 s (144 k-points, bands at 72 k-points) on 16 vCPUs (AMD EPYC), summing to 89 s.", "r²SCAN+U+SOC single point with band energies (30 atoms, 18 k-points, bands at 13 k-points): 2.6 min on 16 vCPUs (AMD EPYC).", "Together these used 1.7 vCPU-hours."]}}